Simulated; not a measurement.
{"formula": "Lu2SiO5", "space_group": "C2/c", "property": "point defect", "of": {"defect": "interstitial H"}, "method": {"name": "DD-RSH-CAM supercell at one k-point, with the atoms held where r²SCAN left them after a search in PBEsol, and corrected for its size", "program": "VASP 6.6.1, with our DFT code for the band gap and the permittivities, and pydefect 0.10.1 for the correction", "known_error": "Hydrogen's levels were 0.13 eV from measured ones on average in eight semiconductors, though in wide gaps it came out deep where a shallow state is also seen."}, "notes": ["Charges from +1 to −1 were calculated, in a supercell of 96 atoms whose images lie 10.2 Å apart. There, at one mean-value k-point, away from Γ, VASP relaxed twelve defect structures with PBEsol, and then, with r²SCAN, the best at each charge that the defect held. A relaxation stops, often at its first step in the second functional, once it is predicted to gain under 4 meV more in the first or 8 meV in the second, and that gain is counted. One that runs out of steps may have up to 50 meV left. The size correction (after Kumagai and Oba) uses a static permittivity of 9.4 to 12.2 by axis.", "Only its likeliest places were calculated, so a lower one may have been missed. Only the nearest neighbours are listed, so longer bonds may be left out.", "In our tests on nine oxides of Zn, Cd or main-group metals, DD-RSH-CAM's gap was always wider than the measured one, by 0.7 eV on average. So this gap may be too wide, and levels may lie nearer one edge or both than is given.", "The remaining notes are on the crystal's structure and ground state.", "The gap in r²SCAN is typically 20 to 30% too narrow, by our tests."], "values": {"host_band_gap_eV": 8.03, "stable_charges": [1, -1], "transition_levels": [{"charges": "+1/-1", "above_valence_band_eV": 5.4, "below_conduction_band_eV": 2.63}]}, "structure": {"cell": {"a": 14.256, "b": 6.641, "c": 10.225, "beta": 122.16}, "sites": [["Lu", "8f", 0.0371, 0.2438, 0.4675], ["Lu", "8f", 0.1408, 0.1225, 0.8371], ["Si", "8f", 0.1823, 0.4076, 0.3067], ["O", "8f", 0.0177, 0.0969, 0.8976], ["O", "8f", 0.0889, 0.4918, 0.1367], ["O", "8f", 0.1203, 0.2108, 0.325], ["O", "8f", 0.2018, 0.1502, 0.6769], ["O", "8f", 0.202, 0.4281, 0.9367]], "relaxed_in": "r²SCAN", "starting_structure": "a measured one from the Crystallography Open Database"}, "ground_state": {"method": "r²SCAN", "program": "our DFT code", "energy_above_hull_meV_per_atom": 0, "magnetic_order": "none"}, "notes_on_the_results": {"notes": ["VASP then ran DD-RSH-CAM on three of the defect's structures and on the perfect cell, with the atoms held. Those are the states that were stable in r²SCAN or might become so, and the hybrid hasn't tested any other charge. The valence-band top is the perfect cell's highest level, moved by r²SCAN's step from its k-point to the true top, and the gap of 8.0 eV is DD-RSH-CAM's by our DFT code. DD-RSH-CAM's share of exact exchange falls from 100% at short range to 30% at long range, which is the inverse of the crystal's electronic permittivity, and is half way between at 0.3 Å.", "As the Fermi level rises through the gap, the defect's charge goes from +1 to −1. (+1/−1) lies 5.40 eV above the valence-band top and 2.63 eV below the conduction-band bottom. It takes more than one electron at once (negative U), and there the charge 0 lies 1.18 eV higher.", "Counting from the valence-band top, the study from r²SCAN's energies, in HSE06's gap of 6.3 eV, has (+1/−1) at 4.02 eV. That puts (+1/−1) 2.23 eV below HSE06's conduction-band bottom.", "At a charge of +1, it has 1 O at 1.06 Å. At a charge of −1, it has 2 Lu at 2.24 Å and 6 O at 2.48 to 2.62 Å.", "The remaining notes are on the crystal's structure and ground state.", "An estimate puts this formula's other structure higher. It rests on a stored DFT result in our DFT code's r²SCAN."]}, "run_times": {"this_property": ["Our DFT code, r²SCAN DFPT permittivity and Born charges with their ground state (32 atoms, 30 k-points, further k-points of its own for the field's response): 50 s on 16 vCPUs (AMD EPYC).", "Our DFT code, RPA@r²SCAN dielectric matrix at one q-point with its ground state (32 atoms, 3 k-points, 1,709 empty bands, 150 eV screening cutoff): 61 s on 16 vCPUs (AMD EPYC).", "Our DFT code, DD-RSH-CAM single point (32 atoms, 16 k-points): 2.3 min on 16 vCPUs (AMD EPYC).", "Our DFT code, r²SCAN single point (32 atoms, 30 k-points): 24 s on 4 vCPUs (AMD EPYC).", "Our DFT code, HSE06 single point (32 atoms, 16 k-points): 1.9 min on 16 vCPUs (AMD EPYC).", "Our DFT code, r²SCAN single point with band energies (32 atoms, 60 k-points, bands at 4 k-points): 16 s on 16 vCPUs (AMD EPYC).", "Our DFT code, r²SCAN DFPT Γ-point phonons, permittivity and Born charges with their ground state (32 atoms, 30 k-points, further k-points of its own for the field's response): 1.9 min on 16 vCPUs (AMD EPYC).", "pydefect, finite-size charge corrections, 14 runs: 2 to 4 s each on 4 vCPUs, summing to 31 s.", "Its runs, timed or not, include those on the perfect crystal, and the semilocal search for the defect's structures."]}}